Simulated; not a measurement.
{"formula": "Mn2Pd3Cu2", "space_group": "C2/m", "property": "plasma frequency and Fermi velocity", "method": {"name": "r²SCAN", "program": "The DFT code and BoltzTraP2 26.3.1", "known_error": "In our tests on 28 metals, its plasma frequencies missed the measured ones by 13% in the median and were mostly too high, most of all in the magnets Fe and FeSn, at 1.7 and 2.6 times the measured."}, "notes": ["BoltzTraP2 interpolated the bands from 2113 irreducible k-points. The sums over the Fermi surface are at 300 K, without spin–orbit coupling. The plasma frequency is Drude's, unscreened. All electrons are taken to have one mean free path λ, which isn't calculated. Correlations that make electrons heavier are left out.", "These are the figures of the magnetic order that is given, and can change much with that order.", "The remaining notes are on the crystal's structure and ground state.", "r²SCAN can give a metal moments that are too large, or that the real one lacks, and can choose the wrong order."], "values": {"plasma_frequency_eV": 4.04, "rms_fermi_velocity_1e5_m_per_s": 4.8, "resistivity_times_mean_free_path_1e-16_ohm_m2": 16.3, "lowest_plasma_frequency_eV": 3.35, "highest_plasma_frequency_eV": 4.49, "resistivity_times_mean_free_path_along_best_axis_1e-16_ohm_m2": 12.1, "resistivity_times_mean_free_path_along_worst_axis_1e-16_ohm_m2": 22.6}, "structure": {"cell": {"a": 8.299, "b": 3.897, "c": 6.109, "beta": 99.7}, "sites": [["Mn", "4i", 0.2918, 0, 0.847], ["Pd", "2a", 0, 0, 0], ["Pd", "4i", 0.4177, 0, 0.2882], ["Cu", "4i", 0.1376, 0, 0.4339]], "relaxed_in": "r²SCAN", "starting_structure": "a calculated one from the Alexandria database"}, "ground_state": {"method": "r²SCAN", "program": "dft", "energy_above_hull_meV_per_atom": 48, "magnetic_order": "antiferromagnetic"}, "notes_on_the_results": {"notes": ["The plasma frequency is 4.49 eV along b, 4.20 at 6° from [101] and 3.35 at 12° from [10−1], with a root mean square of 4.04. On their own k-mesh, these sums have 0.38 states per eV and atom at the Fermi level.", "The resistivity times λ is 12.1 × 10⁻¹⁶ Ω m² along b, 17.3 at 14° from [101] and 22.6 at 3° from [10−1], with a harmonic mean of 16.3."]}, "run_times": {"this_property": ["r²SCAN single point with band energies, 15 runs (14 atoms, 480 k-points, spin-polarised): from 34 s (bands at 302 k-points) to 80 s (bands at 112 k-points) on 16 vCPUs, summing to 13 min.", "BoltzTraP2, band interpolation and Boltzmann transport, 4 runs (14 atoms, 14 bands): from 8 s (112 irreducible k-points) to 29 s (2,113 irreducible k-points) on 4 vCPUs (AMD EPYC), summing to 56 s.", "Together these used 3.5 vCPU-hours."]}}